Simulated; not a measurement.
{"formula": "La2ThS5", "space_group": "Pnma", "property": "electric field gradients and quadrupole couplings", "method": {"name": "r²SCAN", "program": "dft", "known_error": "In our tests on 74 crystals, 83 quadrupole couplings of various elements lay typically 10% from the measured ones, and within 25% four times in five, though small ones can be far off."}, "notes": ["The gradients are for atoms at rest. Vzz is the tensor's principal value of largest size. A coupling is the size of eQVzz/h, for the isotope's tabulated quadrupole moment Q (Stone, IAEA, INDC(NDS)-0833, 2021). A site's number counts its element's sites in the structure's order.", "Spin–orbit coupling is left out, which can move the gradients at and beside Th. In our tests it moved some heavy elements' by next to nothing, and Bi's in Bi₂Se₃ by over half.", "We haven't compared a gradient at Th with measurement, so the known error doesn't cover it.", "The remaining notes are on the crystal's structure and ground state.", "The gap in r²SCAN is typically 20 to 30% too narrow, by our tests."], "values": {"sites": {"La": {"Vzz_1e21_V_per_m2": 7.43, "asymmetry": 0.57, "Vzz_axis": "at 61° to its shortest bond (to S)", "isotope": "139La", "quadrupole_coupling_size_MHz": 37.0, "highest_NQR_line_MHz": 7.66}, "Th": {"Vzz_1e21_V_per_m2": 13.7, "asymmetry": 0.61, "isotope": "229Th", "quadrupole_coupling_size_MHz": 1029, "highest_NQR_line_MHz": 290}, "S1": {"Vzz_1e21_V_per_m2": -2.52, "asymmetry": 0.32, "isotope": "33S", "quadrupole_coupling_size_MHz": 4.22, "highest_NQR_line_MHz": 2.15}, "S2": {"Vzz_1e21_V_per_m2": -3.11, "asymmetry": 0.21, "isotope": "33S", "quadrupole_coupling_size_MHz": 5.22, "highest_NQR_line_MHz": 2.63}, "S3": {"Vzz_1e21_V_per_m2": 2.38, "asymmetry": 0.53, "isotope": "33S", "quadrupole_coupling_size_MHz": 3.99, "highest_NQR_line_MHz": 2.08}, "S4": {"Vzz_1e21_V_per_m2": -2.59, "asymmetry": 0.58, "isotope": "33S", "quadrupole_coupling_size_MHz": 4.34, "highest_NQR_line_MHz": 2.29}}}, "structure": {"cell": {"a": 12.184, "b": 8.385, "c": 7.647}, "sites": [["La", "8d", 0.1767, 0.001, 0.0227], ["Th", "4c", 0.0087, 0.25, 0.5721], ["S", "4c", 0.0022, 0.25, 0.9549], ["S", "4c", 0.1878, 0.25, 0.3324], ["S", "4c", 0.2847, 0.25, 0.8045], ["S", "8d", 0.0974, 0.5403, 0.6625]], "relaxed_in": "r²SCAN", "starting_structure": "a calculated one from the Materials Project"}, "ground_state": {"method": "r²SCAN", "program": "dft", "energy_above_hull_meV_per_atom": 0, "magnetic_order": "none"}, "run_times": {"this_property": ["r²SCAN single point with electric field gradients (32 atoms, 75 k-points): 21 s on 16 vCPUs (AMD EPYC)."]}}